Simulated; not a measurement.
{"material": "Cu(111) on Ta-ended TaB₂(0001) (aluminium diboride structure)", "family": "metal films on borides", "design": {"metal": "Cu(111)", "substrate": "TaB2(0001):Ta"}, "interface": "Cu(111) on Ta-ended TaB₂(0001) (aluminium diboride structure)", "metal_structure": "fcc", "model": "A clean film on a clean face, at 0 K. It is strained to a common cell with at least six of its atoms to a layer, and never to a smaller one or a multiple of that, even where the two lattices match, so it usually meets the face at many different sites. The work of adhesion is the work to part them, or twice the metal's surface energy if that is less. The contact angle follows from it by the Young–Dupré equation.", "method": "r²SCAN+rVV10 with PAW at 450 eV, in the DFT code. The learned potential PET-MAD searched for the face's reconstruction and the film's placing, and DFT relaxed the lowest that it found, with the ceramic's lower half held and the film's outer layers rigid. There is no dipole correction. Each material's crystal and surface energy, and an insulator's band edges, were calculated once beforehand, and aren't among this design's timed runs.", "check_against_measurements": {"summary": "The work of adhesion was compared with published wetting, mostly read at second hand (Samsonov 1973, Passerone 2006 and 2007, and others). Nearly all is of liquid drops, whose works were divided by 0.78, the median ratio of the liquids' measured tensions to the calculated surface energies. On 18 pairs, changes were 1.21 J/m² off, against 1.36 for predicting none. All 18 were calculated to wet fully, though 13 were measured at over 90°, perhaps on oxidised faces. Each value is then twice the metal's surface energy, whatever the substrate. With one disputed pair, Cu on TiB₂, the method is no better than predicting no change. The height is unchecked. Those pairs are all on TiB₂, ZrB₂ and HfB₂, so the other borides are unchecked, as are films of Sb, Bi and compounds.", "properties": {"work of adhesion": {"bar": "missed, with an error in a change of 1.21 J/m² where at most 0.45 was allowed, and 55% of signs right where 80% were needed", "least_change_taken_as_resolved": "1.3 J/m²"}}}, "work_of_adhesion_J_per_m2": 3.71, "work_to_part_J_per_m2": 4.46, "work_to_part_before_sides_relax_J_per_m2": 4.88, "work_to_part_by_PET_MAD_J_per_m2": 3.54, "given_back_as_sides_relax_J_per_m2": {"film": 0.38, "ceramic": 0.04}, "contact_angle_degrees": 0, "metal_surface_energy_J_per_m2": 1.85, "ceramic_surface_energy_mean_of_both_faces_J_per_m2": 2.98, "first_layer_above_highest_ceramic_atom_angstrom": 2.12, "first_layer_to_nearest_ceramic_atom": {"Cu–B": {"least_angstrom": 3.7, "mean_angstrom": 3.79, "film_atoms": 13, "film_atoms_near_the_least": 12, "near_means_within_angstrom": 0.35}, "Cu–Ta": {"least_angstrom": 2.45, "mean_angstrom": 2.59, "film_atoms": 13, "film_atoms_near_the_least": 13, "near_means_within_angstrom": 0.35}}, "in_the_top_angstrom_of_a_cell_of_the_bare_face": "1 Ta", "area_angstrom2": 74.2, "film_principal_strains": [0.0199, 0.0199], "angle_as_laid_between_film_shortest_in_plane_bond_and_face_shortest_repeat_degrees": 13.9, "k_mesh": [3, 3, 1], "structure_relaxed_by_PET_MAD": {"cell_angstrom": [[9.259, 0.0, 0.0], [-4.629, 8.018, 0.0], [0.0, 0.0, 27.546]], "elements": ["B", "B", "B", "B", "B", "B", "B", "B", "B", "B", "B", "B", "B", "B", "B", "B", "B", "B", "Ta", "Ta", "Ta", "Ta", "Ta", "Ta", "Ta", "Ta", "Ta", "B", "B", "B", "B", "B", "B", "B", "B", "B", "B", "B", "B", "B", "B", "B", "B", "B", "B", "Ta", "Ta", "Ta", "Ta", "Ta", "Ta", "Ta", "Ta", "Ta", "B", "B", "B", "B", "B", "B", "B", "B", "B", "B", "B", "B", "B", "B", "B", "B", "B", "B", "Ta", "Ta", "Ta", "Ta", "Ta", "Ta", "Ta", "Ta", "Ta", "Cu", "Cu", "Cu", "Cu", "Cu", "Cu", "Cu", "Cu", "Cu", "Cu", "Cu", "Cu", "Cu", "Cu", "Cu", "Cu", "Cu", "Cu", "Cu", "Cu", "Cu", "Cu", "Cu", "Cu", "Cu", "Cu", "Cu", "Cu", "Cu", "Cu", "Cu", "Cu", "Cu", "Cu", "Cu", "Cu", "Cu", "Cu", "Cu", "Cu", "Cu", "Cu", "Cu", "Cu", "Cu", "Cu", "Cu", "Cu", "Cu", "Cu", "Cu", "Cu"], "positions_angstrom": [[-0.0, 1.782, 5.5], [-1.544, 4.455, 5.5], [-3.087, 7.127, 5.5], [3.086, 1.782, 5.5], [1.543, 4.455, 5.5], [-0.0, 7.127, 5.5], [6.172, 1.782, 5.5], [4.629, 4.455, 5.5], [3.086, 7.127, 5.5], [1.544, 0.891, 5.5], [0.0, 3.563, 5.5], [-1.543, 6.236, 5.5], [4.63, 0.891, 5.5], [3.087, 3.563, 5.5], [1.544, 6.236, 5.5], [7.716, 0.891, 5.5], [6.173, 3.563, 5.5], [4.63, 6.236, 5.5], [-4.629, 8.018, 7.149], [-1.543, 2.673, 7.149], [-3.086, 5.345, 7.149], [-1.543, 8.018, 7.149], [1.543, 2.673, 7.149], [-0.0, 5.345, 7.149], [1.543, 8.018, 7.149], [4.629, 2.673, 7.149], [3.086, 5.345, 7.149], [0.0, 1.782, 8.772], [-1.543, 4.455, 8.772], [-3.086, 7.127, 8.772], [3.086, 1.782, 8.772], [1.543, 4.455, 8.772], [-0.0, 7.127, 8.772], [6.172, 1.782, 8.772], [4.629, 4.455, 8.772], [3.086, 7.127, 8.772], [1.543, 0.891, 8.772], [-0.0, 3.564, 8.772], [-1.543, 6.236, 8.772], [4.629, 0.891, 8.772], [3.086, 3.564, 8.772], [1.543, 6.236, 8.772], [7.716, 0.891, 8.772], [6.172, 3.564, 8.772], [4.629, 6.236, 8.772], [0.007, -0.003, 10.429], [-1.547, 2.676, 10.43], [-3.085, 5.346, 10.44], [3.087, -0.006, 10.43], [1.544, 2.673, 10.425], [-0.005, 5.343, 10.429], [6.174, 0.0, 10.424], [4.631, 2.68, 10.429], [3.093, 5.349, 10.429], [0.002, 1.782, 12.062], [-1.547, 4.45, 12.097], [-3.077, 7.128, 12.097], [3.088, 1.784, 12.062], [1.544, 4.456, 12.061], [0.004, 7.121, 12.078], [6.167, 1.784, 12.078], [4.628, 4.464, 12.095], [3.093, 7.134, 12.078], [1.552, 0.891, 12.08], [-0.004, 3.561, 12.079], [-1.54, 6.231, 12.097], [4.631, 0.892, 12.062], [3.086, 3.573, 12.079], [1.544, 6.239, 12.062], [7.716, 0.893, 12.062], [6.166, 3.568, 12.096], [4.636, 6.245, 12.096], [0.004, 0.034, 13.643], [-1.547, 2.639, 13.636], [-3.087, 5.348, 13.678], [3.122, 0.014, 13.638], [1.545, 2.675, 13.612], [0.03, 5.327, 13.642], [6.175, 0.001, 13.617], [4.603, 2.659, 13.642], [3.062, 5.368, 13.635], [4.164, 6.783, 15.868], [6.442, 7.789, 15.842], [5.006, 9.792, 15.818], [3.564, 11.904, 15.84], [6.196, 5.329, 16.193], [9.452, 8.612, 15.821], [7.548, 10.098, 15.817], [6.008, 12.162, 15.819], [8.464, 6.372, 15.872], [2.766, 8.891, 15.816], [10.576, 10.869, 15.867], [13.191, 4.328, 15.833], [10.985, 6.535, 15.818], [4.727, 5.714, 18.028], [7.252, 6.42, 18.03], [5.377, 8.24, 17.948], [3.679, 10.116, 17.898], [1.975, 11.891, 18.03], [9.76, 7.013, 17.935], [7.937, 8.787, 17.898], [6.194, 10.685, 17.9], [9.113, 4.595, 17.946], [12.218, 7.584, 17.931], [10.493, 9.426, 17.933], [8.723, 11.197, 17.941], [11.592, 5.122, 17.9], [5.126, 4.31, 19.99], [7.619, 4.927, 19.99], [5.838, 6.778, 19.99], [4.058, 8.628, 19.99], [2.277, 10.478, 19.99], [10.112, 5.544, 19.99], [8.331, 7.394, 19.99], [6.551, 9.245, 19.99], [4.77, 11.095, 19.99], [12.604, 6.161, 19.99], [10.824, 8.011, 19.99], [9.043, 9.862, 19.99], [7.263, 11.712, 19.99], [4.414, 7.189, 22.046], [6.907, 7.806, 22.046], [5.126, 9.656, 22.046], [3.346, 11.506, 22.046], [6.194, 5.338, 22.046], [9.399, 8.422, 22.046], [7.619, 10.273, 22.046], [5.838, 12.123, 22.046], [8.687, 5.955, 22.046], [2.633, 9.039, 22.046], [10.112, 10.89, 22.046], [12.96, 4.722, 22.046], [11.18, 6.572, 22.046]]}, "structure_relaxed_by_DFT": {"cell_angstrom": [[9.259, 0.0, 0.0], [-4.629, 8.018, 0.0], [0.0, 0.0, 27.546]], "elements": ["B", "B", "B", "B", "B", "B", "B", "B", "B", "B", "B", "B", "B", "B", "B", "B", "B", "B", "Ta", "Ta", "Ta", "Ta", "Ta", "Ta", "Ta", "Ta", "Ta", "B", "B", "B", "B", "B", "B", "B", "B", "B", "B", "B", "B", "B", "B", "B", "B", "B", "B", "Ta", "Ta", "Ta", "Ta", "Ta", "Ta", "Ta", "Ta", "Ta", "B", "B", "B", "B", "B", "B", "B", "B", "B", "B", "B", "B", "B", "B", "B", "B", "B", "B", "Ta", "Ta", "Ta", "Ta", "Ta", "Ta", "Ta", "Ta", "Ta", "Cu", "Cu", "Cu", "Cu", "Cu", "Cu", "Cu", "Cu", "Cu", "Cu", "Cu", "Cu", "Cu", "Cu", "Cu", "Cu", "Cu", "Cu", "Cu", "Cu", "Cu", "Cu", "Cu", "Cu", "Cu", "Cu", "Cu", "Cu", "Cu", "Cu", "Cu", "Cu", "Cu", "Cu", "Cu", "Cu", "Cu", "Cu", "Cu", "Cu", "Cu", "Cu", "Cu", "Cu", "Cu", "Cu", "Cu", "Cu", "Cu", "Cu", "Cu", "Cu"], "positions_angstrom": [[-0.0, 1.782, 5.5], [-1.544, 4.455, 5.5], [-3.087, 7.127, 5.5], [3.086, 1.782, 5.5], [1.543, 4.455, 5.5], [-0.0, 7.127, 5.5], [6.172, 1.782, 5.5], [4.629, 4.455, 5.5], [3.086, 7.127, 5.5], [1.544, 0.891, 5.5], [0.0, 3.563, 5.5], [-1.543, 6.236, 5.5], [4.63, 0.891, 5.5], [3.087, 3.563, 5.5], [1.544, 6.236, 5.5], [7.716, 0.891, 5.5], [6.173, 3.563, 5.5], [4.63, 6.236, 5.5], [-4.629, 8.018, 7.149], [-1.543, 2.673, 7.149], [-3.086, 5.345, 7.149], [-1.543, 8.018, 7.149], [1.543, 2.673, 7.149], [0.0, 5.345, 7.149], [1.543, 8.018, 7.149], [4.629, 2.673, 7.149], [3.086, 5.345, 7.149], [0.0, 1.782, 8.772], [-1.543, 4.455, 8.772], [-3.086, 7.127, 8.772], [3.086, 1.782, 8.772], [1.543, 4.455, 8.772], [0.0, 7.127, 8.772], [6.172, 1.782, 8.772], [4.629, 4.455, 8.772], [3.086, 7.127, 8.772], [1.543, 0.891, 8.772], [0.0, 3.564, 8.772], [-1.543, 6.236, 8.772], [4.629, 0.891, 8.772], [3.086, 3.564, 8.772], [1.543, 6.236, 8.772], [7.716, 0.891, 8.772], [6.172, 3.564, 8.772], [4.629, 6.236, 8.772], [0.003, -0.003, 10.415], [-1.547, 2.673, 10.415], [-3.086, 5.344, 10.424], [3.087, -0.005, 10.415], [1.543, 2.672, 10.41], [-0.003, 5.342, 10.415], [6.173, -0.001, 10.411], [4.629, 2.675, 10.415], [3.089, 5.347, 10.415], [-0.001, 1.779, 12.056], [-1.55, 4.452, 12.097], [-3.082, 7.12, 12.096], [3.088, 1.78, 12.055], [1.543, 4.455, 12.056], [-0.002, 7.118, 12.073], [6.168, 1.786, 12.073], [4.632, 4.459, 12.096], [3.094, 7.127, 12.073], [1.549, 0.881, 12.072], [-0.01, 3.561, 12.072], [-1.546, 6.228, 12.096], [4.63, 0.891, 12.057], [3.09, 3.57, 12.072], [1.541, 6.234, 12.057], [7.717, 0.888, 12.057], [6.169, 3.567, 12.096], [4.636, 6.236, 12.095], [-0.002, 0.035, 13.623], [-1.541, 2.63, 13.618], [-3.089, 5.345, 13.68], [3.122, 0.02, 13.617], [1.543, 2.671, 13.577], [0.034, 5.327, 13.624], [6.173, -0.002, 13.592], [4.599, 2.65, 13.623], [3.051, 5.362, 13.617], [4.13, 6.751, 15.802], [6.398, 7.785, 15.773], [4.988, 9.811, 15.745], [3.567, 11.942, 15.776], [6.189, 5.337, 16.129], [9.454, 8.648, 15.759], [7.529, 10.09, 15.744], [6.024, 12.157, 15.745], [8.435, 6.415, 15.804], [2.774, 8.87, 15.758], [10.611, 10.874, 15.802], [13.211, 4.307, 15.774], [10.944, 6.527, 15.758], [4.727, 5.708, 17.946], [7.24, 6.42, 17.948], [5.351, 8.243, 17.857], [3.671, 10.138, 17.806], [1.97, 11.904, 17.947], [9.749, 7.027, 17.85], [7.917, 8.777, 17.804], [6.187, 10.685, 17.824], [9.123, 4.613, 17.856], [12.208, 7.578, 17.85], [10.499, 9.43, 17.85], [8.721, 11.178, 17.855], [11.605, 5.12, 17.804], [5.124, 4.31, 19.884], [7.616, 4.927, 19.884], [5.836, 6.777, 19.884], [4.055, 8.628, 19.884], [2.275, 10.478, 19.884], [10.109, 5.544, 19.884], [8.329, 7.394, 19.884], [6.548, 9.244, 19.884], [4.768, 11.095, 19.884], [12.602, 6.161, 19.884], [10.821, 8.011, 19.884], [9.041, 9.861, 19.884], [7.26, 11.712, 19.884], [4.412, 7.188, 21.94], [6.904, 7.805, 21.94], [5.124, 9.656, 21.94], [3.343, 11.506, 21.94], [6.192, 5.338, 21.94], [9.397, 8.422, 21.94], [7.616, 10.272, 21.94], [5.836, 12.123, 21.94], [8.685, 5.955, 21.94], [2.631, 9.039, 21.94], [10.109, 10.889, 21.94], [12.958, 4.721, 21.94], [11.178, 6.572, 21.94]]}, "work_of_adhesion_is_capped": "The calculated work to part is larger than the metal's own work of cohesion, so the work of adhesion is the latter. The work to part is the interface's, and a margin of under about 0.1 J/m² doesn't settle which would break first.", "run_times": ["search of a film's placings with PET-MAD (133 atoms): 78 s on 16 vCPUs (AMD EPYC).", "r²SCAN+rVV10 relaxation of a slab, 5 runs (52 to 133 atoms): 34 to 310 s each on 16 vCPUs (AMD EPYC, Intel Xeon)."]}